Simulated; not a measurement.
{"formula": "C12H8N4S4Zn", "space_group": "C2/c", "property": "effective masses", "method": {"name": "r²SCAN+rVV10 without spin–orbit coupling or phonons, as the bare bands' conductivity masses, averaged over each edge's carriers at 300 K", "program": "The DFT code and BoltzTraP2 26.3.1"}, "notes": ["A carrier's mass is the harmonic mean over directions.", "The distance to the next band is the least at one k-point, among the states within 0.1 eV of the edge.", "A density-of-states mass gives the effective density of states at 300 K, and can lie under the conductivity mass where a band isn't parabolic.", "Values are capped at 50 mₑ. A heavier mass is only rough, and the interpolation's noise can make it far too light.", "Coordinates of k are in the reciprocal axes of the conventional cell.", "The remaining notes are on the crystal's structure and ground state.", "The gap in r²SCAN+rVV10 is typically 20 to 30% too narrow, by our tests."], "caution": "Some of these results are doubtful; see the notes after them.", "structure": {"cell": {"a": 15.561, "b": 9.436, "c": 10.971, "beta": 101.77}, "sites": [["Zn", "4e", 0, 0.049, 0.25], ["C", "8f", 0.0349, 0.2836, 0.9348], ["C", "8f", 0.0406, 0.3653, 0.5984], ["C", "8f", 0.0404, 0.1886, 0.0316], ["C", "8f", 0.0969, 0.2504, 0.4371], ["C", "8f", 0.1082, 0.3479, 0.5329], ["C", "8f", 0.1716, 0.1146, 0.7711], ["N", "8f", 0.0236, 0.172, 0.4042], ["N", "8f", 0.1077, 0.0447, 0.7426], ["H", "8f", 0.0895, 0.2942, 0.8882], ["H", "8f", 0.0981, 0.1226, 0.0603], ["H", "8f", 0.1473, 0.2348, 0.3829], ["H", "8f", 0.1681, 0.4096, 0.5558], ["S", "8f", 0.0572, 0.4925, 0.7186], ["S", "8f", 0.2431, 0.2873, 0.1901]], "relaxed_in": "r²SCAN+rVV10", "starting_structure": "a measured one from the Crystallography Open Database"}, "values": {"electron_mass_mₑ": 6.5, "electron_masses_by_direction_mₑ": {"along b": 4.1, "along c": 5.0, "normal to the bc plane": "over 50"}, "electron_density_of_states_mass_mₑ": 9.9, "effective_density_of_conduction_states_at_300_K_per_cm3": 7.8e+20, "conduction_bottom_at": "zone-boundary point k = (0.5, 0.5, 0)", "distance_to_the_next_conduction_band_eV": 0.0, "hole_mass_mₑ": 18, "hole_masses_by_direction_mₑ": {"at 6° from a": 8.5, "along b": 26, "at 6° from the normal to the ab plane": "over 50"}, "hole_density_of_states_mass_mₑ": 15, "effective_density_of_valence_states_at_300_K_per_cm3": 1.4e+21, "valence_top_at": "zone-boundary point k = (0.5, 0.5, −0.5)", "distance_to_the_next_valence_band_eV": 0.0}, "ground_state": {"method": "r²SCAN+rVV10", "program": "dft", "energy_above_hull_meV_per_atom": 239, "magnetic_order": "none"}, "notes_on_the_results": {"notes": ["Electrons, whose edge lies at the zone-boundary point k = (0.5, 0.5, 0): 4.12 mₑ along b, 5.01 along c and 62 normal to the bc plane, with a harmonic mean of 6.54. Their density-of-states mass, with all bands and valleys, is 9.90 mₑ. At the edge's own wavevector, the next band lies 0.06 eV higher. Among the states within 0.1 eV of the edge, that vertical distance falls to zero.", "Holes, whose edge lies at the zone-boundary point k = (0.5, 0.5, −0.5): 8.54 mₑ at 6° from a, 26.3 along b and 73 at 6° from the normal to the ab plane, with a harmonic mean of 17.8. Their density-of-states mass, with all bands and valleys, is 14.6 mₑ. At the edge's own wavevector, the next band lies 0.07 eV lower. Among the states within 0.1 eV of the edge, that vertical distance falls to zero.", "The remaining notes are on the crystal's structure and ground state.", "Its volume ends 7% smaller than in the measured structure from which it began. The calculation leaves out thermal and zero-point expansion."], "on_the_method": {"known_error": "We have no test on bands as narrow as its electrons' and holes', whose masses depend strongly on the functional, and whose real carriers often hop as small polarons."}}, "run_times": {"this_property": ["r²SCAN+rVV10 single point with band energies, 6 runs (58 atoms, 18 k-points): from 13 s (bands at 1 k-point) to 82 s (bands at 320 k-points) on 16 vCPUs (AMD EPYC), summing to 4.8 min.", "BoltzTraP2, band interpolation and Boltzmann transport (58 atoms, 12 bands, 377 irreducible k-points): 4 s on 4 vCPUs (Intel Xeon).", "Together these used 77 vCPU-minutes."]}}